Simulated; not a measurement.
{"formula": "Cr4SnGeC2", "space_group": "P-6m2", "property": "Bader charges", "method": {"name": "r²SCAN, with Bader's analysis of the density", "program": "our DFT code", "known_error": "In our tests on over 100 crystals, our DFT code's and VASP's mean charges of an element differed by 0.01 e in the median, and by about 0.3 e at most, in perchlorates, where our DFT code's match a calculation with all the electrons."}, "notes": ["A Bader charge is not an oxidation state: in a salt it's usually smaller, and in an alloy it also counts how the atoms share the space.", "Our own script averages the atoms' charges, and gives any maximum of the density on a bond between two like atoms of a non-metal or metalloid to those atoms.", "Electrons between the atoms, as in an electride, count as an atom's unless the density has a maximum there.", "The values leave out spin–orbit coupling.", "The remaining notes are on the crystal's structure and ground state.", "r²SCAN puts the magnetic metals Cr, Fe and Co too low in energy beside many of their compounds, so one that has been made can seem unstable, most of all where that element is among its competing phases. r²SCAN puts grey tin, the reference for Sn, about 0.1 eV per atom too far below white tin, the metal (against the real difference in Mehl et al., arXiv:2010.07168). So a metal's formation energy can be about 0.1 eV too high for each Sn atom, as our fit to measured intermetallics also finds, with a wide scatter. That changes its energy above the hull only where elemental Sn is a competing phase.", "r²SCAN can give a metal moments that are too large, or that the real one lacks, and can choose the wrong order."], "values": {"mean_charges_e": {"Cr": 1.09, "Sn": -0.49, "Ge": -0.64, "C": -1.61}, "mean_basin_volumes_Å3": {"Cr": 9.7, "Sn": 22.9, "Ge": 19.2, "C": 10.8}}, "structure": {"cell": {"a": 3.079, "c": 12.501}, "sites": [["Cr", "2g", 0, 0, 0.3424], ["Cr", "2h", "1/3", "2/3", 0.1826], ["Sn", "1a", 0, 0, 0], ["Ge", "1d", "1/3", "2/3", 0.5], ["C", "2i", "2/3", "1/3", 0.262]], "relaxed_in": "r²SCAN", "starting_structure": "a calculated one from the Open Quantum Materials Database"}, "ground_state": {"method": "r²SCAN", "program": "our DFT code", "energy_above_hull_meV_per_atom": 22, "magnetic_order": "antiferromagnetic"}, "run_times": {"this_property": ["Our DFT code, r²SCAN single point with Bader charges (16 atoms, 512 k-points, spin-polarised): 35 s on 16 vCPUs (Intel Xeon)."]}}